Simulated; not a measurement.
{"series": "Responses to fields and strains: HfO2 with 2 Sn on cation sites and n uncompensated anion vacancies, in a cell of 32 formula units, stress-free", "what_changes": "the number n", "about": "These values are gathered from the members' own records, and the series may have further members that aren't given here. A pair of members is compared in the methods that have both. The methods disagree on it if two put it in opposite orders, each by more than any stated margin, and it's otherwise too close to tell if one is within that margin. Signs are counted likewise. A percentage is null where the mean size is within the margin. Agreement between methods doesn't show that they're right.", "quantities": [{"quantity": "the polar phase's mean static permittivity", "methods_and_checks": ["DFT, for one domain at 0 K, from structures that the learned potential PET-MAD proposed. Each functional has its own relaxations. Against measurements, the static permittivity of stress-free cells in r²SCAN+rVV10 had errors of −31 to +145% (8 values) in HfO2 and its alloys and −11 to +27% (6 values) in ZrO2 and its alloys."], "members": [{"member": "n = 0 (Hf30Sn2O64)", "r²SCAN+rVV10": 20.9, "r²SCAN": 21.7, "PBEsol": 22.2, "LDA": 21.0, "HSE06": 21.1}, {"member": "n = 1 (Hf30Sn2O63)", "r²SCAN+rVV10": 21.4, "r²SCAN": 22.2, "PBEsol": 22.8, "LDA": 21.6, "HSE06": 21.5}, {"member": "n = 2 (Hf30Sn2O62)", "r²SCAN+rVV10": 22.0, "r²SCAN": 22.7, "PBEsol": 23.4, "LDA": 22.3, "HSE06": 21.9}], "agreement": {"margin": 0.2, "all methods": {"on_each_member's_sign": {"agree": 3, "disagree": 0}, "on_each_pair's_order": {"agree": 3, "disagree": 0}}, "r²SCAN against r²SCAN+rVV10": {"on_each_member's_sign": {"agree": 3, "disagree": 0}, "on_each_pair's_order": {"agree": 3, "disagree": 0}, "mean_difference": 0.767, "mean_absolute_difference_as_percent_of_the_mean_size": 3.6, "mean_absolute_difference_in_changes_between_members_as_percent_of_their_mean_size": 9.1}, "PBEsol against r²SCAN+rVV10": {"on_each_member's_sign": {"agree": 3, "disagree": 0}, "on_each_pair's_order": {"agree": 3, "disagree": 0}, "mean_difference": 1.37, "mean_absolute_difference_as_percent_of_the_mean_size": 6.4, "mean_absolute_difference_in_changes_between_members_as_percent_of_their_mean_size": 9.1}, "LDA against r²SCAN+rVV10": {"on_each_member's_sign": {"agree": 3, "disagree": 0}, "on_each_pair's_order": {"agree": 3, "disagree": 0}, "mean_difference": 0.2, "mean_absolute_difference_as_percent_of_the_mean_size": 0.9, "mean_absolute_difference_in_changes_between_members_as_percent_of_their_mean_size": 18.2}, "HSE06 against r²SCAN+rVV10": {"on_each_member's_sign": {"agree": 3, "disagree": 0}, "on_each_pair's_order": {"agree": 3, "disagree": 0}, "mean_difference": 0.0667, "mean_absolute_difference_as_percent_of_the_mean_size": 0.6, "mean_absolute_difference_in_changes_between_members_as_percent_of_their_mean_size": 27.3}}}, {"quantity": "the polar phase's e33, in C/m²", "methods_and_checks": ["DFT, for one domain at 0 K, from structures that the learned potential PET-MAD proposed. Each functional has its own relaxations. Signs are for an axis along the polarisation, as counted from the fluorite structure. This quantity wasn't checked against measurements in HfO2 or ZrO2."], "members": [{"member": "n = 0 (Hf30Sn2O64)", "r²SCAN+rVV10": -1.6, "r²SCAN": -1.62, "PBEsol": -1.53, "LDA": -1.59, "HSE06": -1.76}, {"member": "n = 1 (Hf30Sn2O63)", "r²SCAN+rVV10": -1.38, "r²SCAN": -1.3, "PBEsol": -1.31, "LDA": -1.43, "HSE06": -1.36}, {"member": "n = 2 (Hf30Sn2O62)", "r²SCAN+rVV10": -1.28, "r²SCAN": -1.15, "PBEsol": -1.21, "LDA": -1.36, "HSE06": -1.16}], "agreement": {"margin": 0.015, "all methods": {"on_each_member's_sign": {"agree": 3, "disagree": 0}, "on_each_pair's_order": {"agree": 3, "disagree": 0}}, "r²SCAN against r²SCAN+rVV10": {"on_each_member's_sign": {"agree": 3, "disagree": 0}, "on_each_pair's_order": {"agree": 3, "disagree": 0}, "mean_difference": 0.0633, "mean_absolute_difference_as_percent_of_the_mean_size": 5.4, "mean_absolute_difference_in_changes_between_members_as_percent_of_their_mean_size": 46.9}, "PBEsol against r²SCAN+rVV10": {"on_each_member's_sign": {"agree": 3, "disagree": 0}, "on_each_pair's_order": {"agree": 3, "disagree": 0}, "mean_difference": 0.07, "mean_absolute_difference_as_percent_of_the_mean_size": 4.9, "mean_absolute_difference_in_changes_between_members_as_percent_of_their_mean_size": 0.0}, "LDA against r²SCAN+rVV10": {"on_each_member's_sign": {"agree": 3, "disagree": 0}, "on_each_pair's_order": {"agree": 3, "disagree": 0}, "mean_difference": -0.04, "mean_absolute_difference_as_percent_of_the_mean_size": 3.3, "mean_absolute_difference_in_changes_between_members_as_percent_of_their_mean_size": 28.1}, "HSE06 against r²SCAN+rVV10": {"on_each_member's_sign": {"agree": 3, "disagree": 0}, "on_each_pair's_order": {"agree": 3, "disagree": 0}, "mean_difference": -0.00667, "mean_absolute_difference_as_percent_of_the_mean_size": 7.0, "mean_absolute_difference_in_changes_between_members_as_percent_of_their_mean_size": 87.5}}}, {"quantity": "the polar phase's d33 with its plane clamped, in pm/V", "methods_and_checks": ["DFT, for one domain at 0 K, from structures that the learned potential PET-MAD proposed. Each functional has its own relaxations. Signs are for an axis along the polarisation, as counted from the fluorite structure. This quantity wasn't checked against measurements in HfO2 or ZrO2."], "members": [{"member": "n = 0 (Hf30Sn2O64)", "r²SCAN+rVV10": -4.01, "r²SCAN": -4.08, "PBEsol": -4.01, "LDA": -3.99, "HSE06": -4.45}, {"member": "n = 1 (Hf30Sn2O63)", "r²SCAN+rVV10": -3.56, "r²SCAN": -3.35, "PBEsol": -3.54, "LDA": -3.73, "HSE06": -3.5}, {"member": "n = 2 (Hf30Sn2O62)", "r²SCAN+rVV10": -3.43, "r²SCAN": -3.06, "PBEsol": -3.43, "LDA": -3.72, "HSE06": -3.07}], "agreement": {"margin": 0.05, "all methods": {"on_each_member's_sign": {"agree": 3, "disagree": 0}, "on_each_pair's_order": {"agree": 2, "disagree": 0, "too_close_to_tell": 1}}, "r²SCAN against r²SCAN+rVV10": {"on_each_member's_sign": {"agree": 3, "disagree": 0}, "on_each_pair's_order": {"agree": 3, "disagree": 0}, "mean_difference": 0.17, "mean_absolute_difference_as_percent_of_the_mean_size": 5.9, "mean_absolute_difference_in_changes_between_members_as_percent_of_their_mean_size": 75.9}, "PBEsol against r²SCAN+rVV10": {"on_each_member's_sign": {"agree": 3, "disagree": 0}, "on_each_pair's_order": {"agree": 3, "disagree": 0}, "mean_difference": 0.00667, "mean_absolute_difference_as_percent_of_the_mean_size": 0.2, "mean_absolute_difference_in_changes_between_members_as_percent_of_their_mean_size": 3.4}, "LDA against r²SCAN+rVV10": {"on_each_member's_sign": {"agree": 3, "disagree": 0}, "on_each_pair's_order": {"agree": 2, "disagree": 0, "too_close_to_tell": 1}, "mean_difference": -0.147, "mean_absolute_difference_as_percent_of_the_mean_size": 4.4, "mean_absolute_difference_in_changes_between_members_as_percent_of_their_mean_size": 53.4}, "HSE06 against r²SCAN+rVV10": {"on_each_member's_sign": {"agree": 3, "disagree": 0}, "on_each_pair's_order": {"agree": 3, "disagree": 0}, "mean_difference": -0.00667, "mean_absolute_difference_as_percent_of_the_mean_size": 7.8, "mean_absolute_difference_in_changes_between_members_as_percent_of_their_mean_size": 137.9}}}, {"quantity": "the tetragonal phase's mean static permittivity", "methods_and_checks": ["DFT, for one domain at 0 K, from structures that the learned potential PET-MAD proposed. Each functional has its own relaxations. Against measurements, the static permittivity of stress-free cells in r²SCAN+rVV10 had errors of −31 to +145% (8 values) in HfO2 and its alloys and −11 to +27% (6 values) in ZrO2 and its alloys."], "members": [{"member": "n = 0 (Hf30Sn2O64)", "note": "In r²SCAN and HSE06 the tetragonal cell has distorted with the cell's own period, and only 27 to 40% of the Hf and Zr that could have eight bonds keep them. That can halve its permittivity. The other methods are in a less distorted form. The tetragonal phase's ions don't respond linearly to fields of ±1 MV/cm in r²SCAN+rVV10, so its linear values may hold only for much smaller ones.", "r²SCAN+rVV10": 93.9, "r²SCAN": 31.4, "PBEsol": 89.6, "LDA": 66.0, "HSE06": 29.9}, {"member": "n = 1 (Hf30Sn2O63)", "note": "In every method the tetragonal cell has distorted with the cell's own period, and only 50 to 57% of the Hf and Zr that could have eight bonds keep them. That can halve its permittivity.", "r²SCAN+rVV10": 35.9, "r²SCAN": 41.9, "PBEsol": 37.2, "LDA": 34.2, "HSE06": 38.7}, {"member": "n = 2 (Hf30Sn2O62)", "note": "In every method the tetragonal cell has distorted with the cell's own period, and only 49 to 71% of the Hf and Zr that could have eight bonds keep them. That can halve its permittivity. In r²SCAN+rVV10 the tetragonal cell would deform if it were wholly free, so its permittivity is only that of a held cell. The other methods weren't tested for that.", "PBEsol": 44.6, "LDA": 42.4, "HSE06": 36.8}]}, {"quantity": "the monoclinic phase's mean static permittivity", "methods_and_checks": ["DFT, for one domain at 0 K, from structures that the learned potential PET-MAD proposed. Each functional has its own relaxations. Against measurements, the static permittivity of stress-free cells in r²SCAN+rVV10 had errors of −31 to +145% (8 values) in HfO2 and its alloys and −11 to +27% (6 values) in ZrO2 and its alloys."], "members": [{"member": "n = 0 (Hf30Sn2O64)", "r²SCAN+rVV10": 17.2, "r²SCAN": 17.6, "PBEsol": 18.1, "LDA": 17.3, "HSE06": 17.1}, {"member": "n = 1 (Hf30Sn2O63)", "r²SCAN+rVV10": 18.5, "r²SCAN": 18.5, "PBEsol": 19.0, "LDA": 18.2, "HSE06": 17.7}, {"member": "n = 2 (Hf30Sn2O62)", "r²SCAN+rVV10": 18.2, "r²SCAN": 18.6, "PBEsol": 19.5, "LDA": 18.6, "HSE06": 18.0}], "agreement": {"margin": 0.2, "all methods": {"on_each_member's_sign": {"agree": 3, "disagree": 0}, "on_each_pair's_order": {"agree": 2, "disagree": 1}}, "r²SCAN against r²SCAN+rVV10": {"on_each_member's_sign": {"agree": 3, "disagree": 0}, "on_each_pair's_order": {"agree": 2, "disagree": 0, "too_close_to_tell": 1}, "mean_difference": 0.267, "mean_absolute_difference_as_percent_of_the_mean_size": 1.5, "mean_absolute_difference_in_changes_between_members_as_percent_of_their_mean_size": 30.8}, "PBEsol against r²SCAN+rVV10": {"on_each_member's_sign": {"agree": 3, "disagree": 0}, "on_each_pair's_order": {"agree": 2, "disagree": 1}, "mean_difference": 0.9, "mean_absolute_difference_as_percent_of_the_mean_size": 5.0, "mean_absolute_difference_in_changes_between_members_as_percent_of_their_mean_size": 61.5}, "LDA against r²SCAN+rVV10": {"on_each_member's_sign": {"agree": 3, "disagree": 0}, "on_each_pair's_order": {"agree": 2, "disagree": 1}, "mean_difference": 0.0667, "mean_absolute_difference_as_percent_of_the_mean_size": 1.5, "mean_absolute_difference_in_changes_between_members_as_percent_of_their_mean_size": 53.8}, "HSE06 against r²SCAN+rVV10": {"on_each_member's_sign": {"agree": 3, "disagree": 0}, "on_each_pair's_order": {"agree": 2, "disagree": 1}, "mean_difference": -0.367, "mean_absolute_difference_as_percent_of_the_mean_size": 2.0, "mean_absolute_difference_in_changes_between_members_as_percent_of_their_mean_size": 53.8}}}]}